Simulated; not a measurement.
{"formula": "CdI2", "space_group": "P-3m1", "property": "band gap under pressure", "method": {"name": "r²SCAN+rVV10, from cells of slightly less and more volume with the shape and atoms relaxed, at 0 K", "program": "dft", "known_error": "In our tests of r²SCAN on nine mostly stiff crystals without moments, the gap's dE/d ln V was on average 1.0 eV from the measured one and its dE/dP 7 meV per GPa, though a soft crystal's error per GPa can be many times that."}, "notes": ["Its molecules, chains or layers are only weakly bound to one another, so the modulus, and any slope per GPa, is rough.", "The slopes leave out spin–orbit coupling, which can change them.", "The remaining notes are on the crystal's structure and ground state.", "The gap of a halide in r²SCAN+rVV10 is typically 25 to 35% too narrow, by our tests.", "With spin–orbit coupling a gap in r²SCAN+rVV10 is usually too narrow, so it needn't be nearer the real one than the gap without."], "structure": {"cell": {"a": 4.247, "c": 20.691}, "sites": [["Cd", "1a", 0, 0, 0], ["Cd", "2d", "1/3", "2/3", 0.3331], ["I", "2c", 0, 0, 0.25], ["I", "2d", "1/3", "2/3", 0.5838], ["I", "2d", "1/3", "2/3", 0.9169]], "relaxed_in": "r²SCAN+rVV10", "starting_structure": "a calculated one from the Materials Project"}, "values": {"gap_slope_with_pressure_meV_per_GPa": -82.6, "gap_slope_with_log_volume_eV": 1.43, "least_direct_gap_slope_with_log_volume_eV": 1.46, "hydrostatic_bulk_modulus_GPa": 17.3}, "measured": ["Measured on CdI2 (phase not stated): bulk modulus 17.4 GPa."], "ground_state": {"method": "r²SCAN+rVV10", "program": "dft", "energy_above_hull_meV_per_atom": 0, "band_gap_eV": 2.6, "band_gap_with_spin_orbit_eV": 2.3, "magnetic_order": "none"}, "notes_on_the_results": {"notes": ["With 2% less and more volume (steps of 0.02 in ln V), and the shape and atoms relaxed, the pressure changes by +0.38 and −0.31 GPa, which is a bulk modulus of 17.3 GPa. Each 1% of volume changes a by 0.19% and c by 0.63%.", "The r²SCAN+rVV10 gap changes by −28 meV when squeezed and by +29 meV when stretched, so dE/d ln V is 1.43 eV and dE/dP is −82.6 meV per GPa.", "The least direct gap changes by −29 meV when squeezed and by +29 meV when stretched, so its dE/d ln V is 1.46 eV and its dE/dP is −84.5 meV per GPa."]}, "run_times": {"this_property": ["r²SCAN+rVV10 relaxation in a fixed cell, 5 runs (9 atoms, 162 k-points): from 8 s (1 step) to 13 s (3 steps) on 16 vCPUs (AMD EPYC), summing to 53 s.", "r²SCAN+rVV10 single point with band energies, 3 runs (9 atoms, 36 k-points, bands at 29 k-points): 12 to 15 s each on 4 vCPUs (AMD EPYC), summing to 42 s.", "Together these used 17 vCPU-minutes."]}}